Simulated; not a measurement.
{"material": "amorphous Zn₅₃Al₂₄In₂₃ oxide", "nominal_atomic_percent": {"Al": 10.74, "In": 10.29, "O": 55.26, "Zn": 23.71}, "how_its_cells_were_made": "The learned potential PET-MAD-S 1.6 cooled 6 melts of about 100 atoms (starting temperature 2800 to 3900 K) at 62 to 86 K/ps, with its pressure corrected to DFT's, to 45% of their starting temperature, and then to 300 K in a few ps. VASP, in r²SCAN+rVV10 without spin, then relaxed each glass's atoms and volume at 0 K. Springs kept the hot anions from pairing. So fast a quench leaves more disorder than a real glass has, and the composition may really crystallise or unmix.", "cell": "Number 4 of 6. One cell's values scatter about the glass's.", "atoms_in_the_cell": {"Al": 10, "In": 10, "O": 53, "Zn": 23}, "structure": {"method": "A learned potential's quench, last relaxed in r²SCAN+rVV10 by our DFT code.", "cubic_cell_side_angstrom": 10.512, "positions_angstrom": {"Al": [[1.05, 8.65, 0.01], [2.95, 7.46, 2.59], [4.79, 7.96, 7.7], [2.57, 4.44, 1.7], [9.72, 4.54, 1.7], [9.49, 3.13, 9.0], [7.83, 6.94, 1.17], [8.14, 9.25, 3.32], [10.03, 5.38, 6.38], [6.07, 9.29, 0.97]], "In": [[1.7, 5.67, 8.63], [9.0, 0.86, 1.22], [7.01, 4.24, 10.49], [4.44, 6.23, 10.47], [7.43, 3.02, 6.63], [1.13, 2.56, 6.88], [6.75, 1.39, 9.37], [8.16, 5.22, 4.07], [2.94, 2.84, 9.57], [4.58, 4.98, 7.41]], "O": [[0.31, 3.82, 5.45], [10.24, 4.67, 8.21], [7.11, 10.03, 10.24], [2.76, 3.94, 7.73], [6.53, 7.91, 7.66], [9.52, 9.69, 8.11], [9.96, 6.07, 4.65], [9.22, 6.93, 7.14], [9.11, 6.19, 2.09], [10.35, 9.83, 0.58], [9.45, 2.3, 7.37], [5.23, 4.61, 9.42], [0.06, 1.54, 2.51], [7.7, 0.3, 2.67], [2.72, 1.11, 6.7], [7.47, 8.97, 4.93], [8.14, 7.2, 10.03], [5.39, 3.74, 6.03], [5.17, 2.08, 3.28], [7.21, 8.35, 2.03], [9.85, 9.03, 3.27], [2.55, 4.91, 10.41], [2.41, 0.24, 3.35], [3.76, 6.7, 8.5], [6.56, 6.44, 4.42], [0.87, 4.62, 2.14], [3.02, 2.74, 1.2], [4.27, 9.58, 8.05], [6.73, 2.39, 0.88], [2.78, 3.77, 3.57], [3.68, 5.9, 1.98], [6.52, 1.1, 7.27], [4.54, 1.47, 9.61], [7.9, 1.87, 4.91], [4.44, 8.17, 3.15], [7.57, 3.35, 8.71], [5.03, 10.28, 5.14], [1.59, 8.96, 6.32], [8.24, 4.82, 6.11], [4.84, 10.46, 1.44], [1.92, 6.88, 3.88], [2.01, 9.87, 9.64], [4.98, 8.22, 0.07], [6.44, 5.81, 1.28], [0.62, 7.37, 9.37], [1.83, 8.23, 1.51], [9.2, 4.22, 0.07], [0.23, 0.99, 5.45], [4.37, 7.23, 6.11], [1.22, 6.18, 6.68], [0.96, 2.23, 9.05], [8.68, 3.6, 2.87], [9.02, 1.56, 9.85]], "Zn": [[1.94, 2.07, 2.77], [9.47, 0.48, 6.75], [3.97, 10.03, 10.06], [7.09, 2.17, 3.07], [0.11, 0.44, 9.36], [4.62, 0.7, 6.91], [7.82, 8.78, 8.87], [1.85, 0.02, 5.17], [0.03, 7.3, 3.35], [1.26, 4.94, 4.19], [6.91, 0.26, 5.46], [7.58, 7.25, 6.17], [2.37, 9.95, 7.77], [9.81, 2.28, 4.27], [2.47, 7.29, 5.72], [0.12, 8.19, 7.31], [5.41, 8.34, 4.87], [4.39, 0.07, 3.34], [0.78, 10.05, 2.45], [5.45, 6.45, 2.88], [9.37, 6.24, 9.04], [4.84, 1.93, 1.28], [4.39, 3.31, 4.49]]}}, "density": {"method": "The volume that VASP's r²SCAN+rVV10 gave after the learned potential's quench.", "known_error": "It was 4% from the measured density (root mean square) in 45 oxide glasses and dense films.", "g_per_cm3": 5.39}, "thermal_conductivity": {"method": "Calculated by the harmonic theory of Allen and Feldman, in r²SCAN+rVV10 without spin, by our plane-wave PAW DFT code. That relaxed the cell's atoms again at its volume, to 0.003 eV/Å, and found its force constants by perturbation theory, at 500 eV and Γ. They were interpolated to 4×4×4 wavevectors, with the long-ranged forces of the Born charges. A mode's diffusivity sums its couplings to the others by the heat flux, and we gave that sum's delta function a Gaussian's standard deviation of 1.1 meV, which is four spacings of the lower half of the modes. The modes have Bose–Einstein statistics, and the structure is frozen at every temperature. Anharmonicity, the long free paths of sound waves, any electrons' heat and a film's interfaces are left out.", "known_error": "It usually reads low, and it failed its check on films. For about 55 bulk oxide glasses at room temperature, it gave a median 0.8 of the measured value, and 0.65 to 1.1 for eight in ten. About a quarter of those were measured as diffusivities, which we multiplied by our own heat capacities. For 19 oxide and nitride films the median was 0.8 too, but that range was 0.5 to 1.6, and it predicted the changes between one laboratory's films no better than assuming none. In–Zn and In–Ga–Zn oxides read 0.45 to 0.75, and no oxide of Hf or Zr could be checked. Other temperatures are nearly unchecked, and the cold values can be much lower still, as Si₃N₄'s was at 100 K.", "cautions": ["Some of these results are doubtful; see the notes after them."], "at_300_k_w_per_m_k": 0.774, "along_x_y_and_z_at_300_k_w_per_m_k": [0.775, 0.748, 0.8], "by_temperature_w_per_m_k": {"100 K": 0.425, "150 K": 0.564, "200 K": 0.661, "250 K": 0.727, "300 K": 0.774, "400 K": 0.831, "500 K": 0.862, "600 K": 0.881}, "notes_on_the_results": {"cautions": ["In this cell, the Bragg reflections are near or over our limit for a glass, so there may be some crystalline order."]}}, "dielectric_response": {"method": "Perturbation theory in r²SCAN+rVV10 by our DFT code, on a shifted 2×2×2 mesh, with the ions' part from the harmonic modes at Γ. One soft mode can dominate that part in a cell.", "known_error": "These weren't themselves checked against measurements. In 356 oxide cells both constants were a median 2% above those of a method in VASP, whose static constant erred by about 25% against measured oxides. That one was 1.6 to 1.8 times too high for five of nine films with much La or Zr, and only 0.4 to 0.6 of the four highest measured constants, those of Nb₂O₅, SrTa₂O₆, LaLuO₃ and a bismuth borate.", "electronic_dielectric_constant": 3.91, "static_dielectric_constant": 13.1, "mean_born_charges_e": {"Al": 2.78, "In": 3.14, "O": -2.03, "Zn": 2.11}}, "run_times": ["r²SCAN+rVV10 relaxation, perturbation theory with a field and Allen–Feldman sums in our DFT code (96 atoms): 493 s on 16 vCPUs (AMD EPYC)."]}